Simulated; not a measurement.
{"formula": "NbS2Cl2", "space_group": "C2/m", "property": "shifts of the vibrations at Γ with pressure", "method": {"name": "harmonic modes at Γ, from force constants by displacements in r²SCAN+rVV10, in cells with 2% less and more volume, with the shape and atoms relaxed", "program": "The DFT code, with our own scripts for the modes and their slopes", "known_error": "In our tests on 14 insulators without moments, half of 62 measured slopes, all under 10 cm⁻¹ per GPa, were met within 0.4, and nine in ten within 1.1."}, "notes": ["A Grüneisen parameter is −d ln ν/d ln V, and a slope is that times the frequency over the bulk modulus, both at zero pressure and 0 K.", "In our tests, two codes' Grüneisen parameters differed by up to 0.15 for lines above 170 cm⁻¹, and mostly by up to 0.4 for those from 90 to 150, and none under 90 was compared. For a line near 90 cm⁻¹ that pressure softens fast, they were −5.9 and −4.4.", "Polar modes are taken at their transverse frequencies.", "The cell's angles change too, so the axes' changes needn't add up to the volume's.", "The remaining notes are on the crystal's structure and ground state.", "The gap in r²SCAN+rVV10 is typically 20 to 30% too narrow, by our tests."], "values": {"highest_mode_slope_cm-1_per_GPa": 2.2, "highest_mode_gruneisen_parameter": 0.09, "least_gruneisen_parameter_of_modes_from_50_cm-1": 0.08, "modes": [{"frequency_cm-1": 95, "symmetry": "Ag", "allowed_in": "Raman", "gruneisen_parameter": 1.4, "slope_cm-1_per_GPa": 5.7, "kinetic_energy_and_motion": "S 56%, Cl 44%"}, {"frequency_cm-1": 116, "symmetry": "Bu", "allowed_in": "infrared", "gruneisen_parameter": 0.4, "slope_cm-1_per_GPa": 1.8, "kinetic_energy_and_motion": "S 56%, Cl 40%"}, {"frequency_cm-1": 136, "symmetry": "Bg", "allowed_in": "Raman", "gruneisen_parameter": 0.2, "slope_cm-1_per_GPa": 1.1, "kinetic_energy_and_motion": "Cl 44%, Nb 30%, S 27%"}, {"frequency_cm-1": 150, "symmetry": "Bg", "allowed_in": "Raman", "gruneisen_parameter": 0.5, "slope_cm-1_per_GPa": 2.9, "kinetic_energy_and_motion": "S 44%, Nb 36%, Cl 19%"}, {"frequency_cm-1": 155, "symmetry": "Ag", "allowed_in": "Raman", "gruneisen_parameter": 0.6, "slope_cm-1_per_GPa": 3.6, "kinetic_energy_and_motion": "Cl 58%, S 42%"}, {"frequency_cm-1": 160, "symmetry": "Bu", "allowed_in": "infrared", "gruneisen_parameter": 0.5, "slope_cm-1_per_GPa": 3.1, "kinetic_energy_and_motion": "Cl 49%, S 32%, Nb 19%"}, {"frequency_cm-1": 174, "symmetry": "Bg", "allowed_in": "Raman", "gruneisen_parameter": 0.43, "slope_cm-1_per_GPa": 3.1, "kinetic_energy_and_motion": "Cl 40%, S 32%, Nb 29%"}, {"frequency_cm-1": 181, "symmetry": "Au", "allowed_in": "infrared", "gruneisen_parameter": 0.83, "slope_cm-1_per_GPa": 6.3, "kinetic_energy_and_motion": "Cl 93%"}, {"frequency_cm-1": 209, "symmetry": "Au", "allowed_in": "infrared", "gruneisen_parameter": 0.88, "slope_cm-1_per_GPa": 7.7, "kinetic_energy_and_motion": "Cl 79%, S 17%"}, {"frequency_cm-1": 214, "symmetry": "Ag", "allowed_in": "Raman", "gruneisen_parameter": 0.66, "slope_cm-1_per_GPa": 5.9, "kinetic_energy_and_motion": "Cl 69%, S 16%; stretches Nb–Cl"}, {"frequency_cm-1": 229, "symmetry": "Bu", "allowed_in": "infrared", "gruneisen_parameter": 0.8, "slope_cm-1_per_GPa": 7.7, "kinetic_energy_and_motion": "Cl 62%, S 29%; stretches Nb–Cl"}, {"frequency_cm-1": 233, "symmetry": "Bu", "allowed_in": "infrared", "gruneisen_parameter": 0.58, "slope_cm-1_per_GPa": 5.7, "kinetic_energy_and_motion": "Cl 80%; stretches Nb–Cl"}, {"frequency_cm-1": 242, "symmetry": "Ag", "allowed_in": "Raman", "gruneisen_parameter": 0.42, "slope_cm-1_per_GPa": 4.3, "kinetic_energy_and_motion": "Cl 64%, Nb 20%, S 16%"}, {"frequency_cm-1": 244, "symmetry": "Bg", "allowed_in": "Raman", "gruneisen_parameter": 0.59, "slope_cm-1_per_GPa": 6.1, "kinetic_energy_and_motion": "Cl 97%; stretches Nb–Cl"}, {"frequency_cm-1": 254, "symmetry": "Au", "allowed_in": "infrared", "gruneisen_parameter": 0.19, "slope_cm-1_per_GPa": 2.1, "kinetic_energy_and_motion": "S 83%; turns S₂ groups"}, {"frequency_cm-1": 255, "symmetry": "Bg", "allowed_in": "Raman", "gruneisen_parameter": 0.37, "slope_cm-1_per_GPa": 4.0, "kinetic_energy_and_motion": "Cl 80%, S 16%"}, {"frequency_cm-1": 283, "symmetry": "Ag", "allowed_in": "Raman", "gruneisen_parameter": 0.59, "slope_cm-1_per_GPa": 7.1, "kinetic_energy_and_motion": "Cl 63%, S 24%; stretches Nb–Cl"}, {"frequency_cm-1": 287, "symmetry": "Au", "allowed_in": "infrared", "gruneisen_parameter": 0.65, "slope_cm-1_per_GPa": 7.9, "kinetic_energy_and_motion": "Cl 84%; stretches Nb–Cl"}, {"frequency_cm-1": 306, "symmetry": "Ag", "allowed_in": "Raman", "gruneisen_parameter": 0.2, "slope_cm-1_per_GPa": 2.6, "kinetic_energy_and_motion": "S 99%; turns S₂ groups"}, {"frequency_cm-1": 314, "symmetry": "Bg", "allowed_in": "Raman", "gruneisen_parameter": 0.37, "slope_cm-1_per_GPa": 4.9, "kinetic_energy_and_motion": "Nb 48%, S 39%; stretches Nb–S and Nb–Cl"}, {"frequency_cm-1": 315, "symmetry": "Au", "allowed_in": "infrared", "gruneisen_parameter": 0.2, "slope_cm-1_per_GPa": 2.6, "kinetic_energy_and_motion": "S 60%, Nb 40%; shifts S₂ groups"}, {"frequency_cm-1": 335, "symmetry": "Ag", "allowed_in": "Raman", "gruneisen_parameter": 0.27, "slope_cm-1_per_GPa": 3.8, "kinetic_energy_and_motion": "Nb 50%, S 49%; stretches Nb–S"}, {"frequency_cm-1": 336, "symmetry": "Bg", "allowed_in": "Raman", "gruneisen_parameter": 0.17, "slope_cm-1_per_GPa": 2.4, "kinetic_energy_and_motion": "Nb 52%, S 40%; stretches Nb–S"}, {"frequency_cm-1": 356, "symmetry": "Bu", "allowed_in": "infrared", "gruneisen_parameter": 0.18, "slope_cm-1_per_GPa": 2.7, "kinetic_energy_and_motion": "S 73%, Nb 26%; stretches Nb–S"}, {"frequency_cm-1": 373, "symmetry": "Bu", "allowed_in": "infrared", "gruneisen_parameter": 0.19, "slope_cm-1_per_GPa": 2.9, "kinetic_energy_and_motion": "Nb 49%, S 46%; stretches Nb–S"}, {"frequency_cm-1": 593, "symmetry": "Bu", "allowed_in": "infrared", "gruneisen_parameter": 0.08, "slope_cm-1_per_GPa": 2.1, "kinetic_energy_and_motion": "S 99%; stretches S–S"}, {"frequency_cm-1": 599, "symmetry": "Ag", "allowed_in": "Raman", "gruneisen_parameter": 0.09, "slope_cm-1_per_GPa": 2.2, "kinetic_energy_and_motion": "S 99%; stretches S–S"}], "bulk_modulus_GPa": 24, "percent_change_of_axes_for_1_percent_of_volume": {"a": 0.2, "b": 0.07, "c": 0.71}}, "structure": {"cell": {"a": 6.258, "b": 11.107, "c": 6.666, "beta": 110.84}, "sites": [["Nb", "4g", 0, 0.129, 0], ["S", "4i", 0.1513, 0, 0.326], ["S", "4i", 0.3448, 0, 0.1413], ["Cl", "8j", 0.2235, 0.2075, 0.769]], "relaxed_in": "r²SCAN+rVV10", "starting_structure": "a measured one from the Crystallography Open Database"}, "ground_state": {"method": "r²SCAN+rVV10", "program": "dft", "energy_above_hull_meV_per_atom": 0, "magnetic_order": "none"}, "notes_on_the_results": {"notes": ["A separate calculation of its harmonic spectrum, by frozen waves, found no imaginary mode at its own wavevectors."]}, "run_times": {"this_property": ["r²SCAN+rVV10 relaxation in a fixed cell, 9 runs (10 atoms, 180 k-points): from 8 s (1 step) to 25 s (5 steps) on 16 vCPUs (AMD EPYC), summing to 2.0 min.", "r²SCAN+rVV10 finite-difference Γ-point phonons with their ground state, 3 runs (10 atoms, 80 k-points): 49 to 65 s each on 16 vCPUs (Intel Xeon), summing to 3.0 min.", "Together these used 79 vCPU-minutes."]}}